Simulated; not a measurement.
{"title": "Infrared bands before and after a step. B₂H₆(g) → BH₃* + BH₃(g), at an adatom and the nearest rest atom (bare Si and bare Si) on Si(111)-2×2 with adatoms", "sort": "dissociative adsorption", "process": "epitaxy on Si from the vapour, or its doping, pretreatment or contamination", "equation": "B₂H₆(g) → BH₃* + BH₃(g)", "surface": "Si(111)-2×2 with adatoms: one adatom over a second-layer atom (the T4 site) and one rest atom in each 2×2 unit, as a model of the clean face's larger reconstruction. It is clean. The site is an adatom and the nearest rest atom (Si and Si), which are bare. In the equation, * marks a group on the surface.", "molecules": ["diborane"], "series": [{"series": "dissociative adsorption, as the reaction changes (crystal: Si; face: (111)-2×2 with adatoms; cover of the other sites: none; at an adatom and the nearest rest atom (bare Si and bare Si))", "what_changes": "the reaction", "here": "B₂H₆(g) → BH₃* + BH₃(g)"}, {"series": "dissociative adsorption, as the crystal changes (reaction: B₂H₆(g) → BH₃* + BH₃(g); face: (111)-2×2 with adatoms; cover of the other sites: none; site: an adatom and the nearest rest atom)", "what_changes": "the crystal", "here": "Si, at an adatom and the nearest rest atom (bare Si and bare Si)"}], "method": {"structures": "The slab has 8 atomic layers, and was built at the bulk's r²SCAN+rVV10 lattice constants. Its lowest two layers are held, as is the underside's ending of H. The top's reconstruction and cover were chosen, and weren't tested against others. A learned potential (or in a few steps a rule) proposed the step's product, and r²SCAN+rVV10 in our DFT code relaxed it and the surface before the step. Lower forms may exist. The periodic cell is 13.31 by 13.31 Å at 60°, with about 10 Å of vacuum along z. For this record each method relaxed all but the 36 held atoms again, in that same cell, by our quasi-Newton optimiser on VASP's forces, to 0.015 eV/Å unless a doubt says otherwise.", "dft": "Plane-wave PAW DFT in VASP 6.6.1, with a cutoff of 520 eV, a 2×2 mesh of k-points shifted from Γ by 0.5 and 0.5 of a step, Gaussian smearing of 0.02 eV, a dipole correction, and no spin unless a note says so. A value is r²SCAN+rVV10's unless it names another method.", "vibrations": "Each method's force constants are from central differences of its forces, at ±0.03 Å, or ±0.015 Å for an H on C, N, O, F or another H. Only the atoms whose positions are listed move: the added and the reacting groups, some other groups whose bond to H the step stretches, shortens or turns, and some of the atoms that hold them. The others are held in place, and atoms that a translation of the slab relates share their constants.", "bands": "A band gathers nearby modes with one assignment, and gives their summed intensity and their mean wavenumber, weighted by the intensities of r²SCAN+rVV10's modes. Another method's modes, and those with every moving H replaced by D, are matched by overlap, and left out where that is poor. Modes under 300 cm⁻¹ aren't given, nor the slab's own, nor most that are dark because like groups move out of phase. A band's coupling is the kinetic energy that the held neighbours would have as free masses, as a share of its own. It's stated from 4%, where the band is less sure, and the band is left out from 8%, or from 30% for a ligand's own motion. Some that are given still lie among the slab's own phonons, and would mix with them.", "assignments": "Our code makes the assignments, by each bond's share of the potential energy and the bends' kinetic energies. Shares are rough for bends, and for bonds in a ring or a bridge, so a name with a share under half is unsure too. “On” lists a group's bonded neighbours, and a dash says nothing of a bond's order. Symmetric and antisymmetric compare a bridge's bonds to like atoms, and otherwise the like bonds of the atom that is named first. A force constant is the Cartesian one between the bond's two atoms, along the bond, and not a valence one.", "intensities": "An intensity is the usual double-harmonic one, per mole of cells, for only the named directions of the field. The normal one is from the slope of the whole cell's dipole, so it includes the slab's screening, and is that for a field in the vacuum. That slope is found from the forces in fields of ±0.1 V/Å. The in-plane one sums both directions, from PBEsol's Born charges by perturbation theory, with no dipole correction. These are rough on so few k-points, and what their sum misses zero by is taken off the slab's own heavy atoms. ", "anharmonicity": "“With anharmonicity” is an estimate for stretches of H, which takes each bond as a Morse oscillator whose exponent is from DFT's forces at ±0.06 Å, with one exponent for all of a carbon's H. It's rough for hydrogen-bonded groups."}, "known_errors": ["Against 31 measured bands of groups on semiconductors, r²SCAN+rVV10's wavenumbers (with anharmonicity for stretches of H, and otherwise harmonic) are a median 0.6% off, or 12 cm⁻¹, with 12 too high. 30 are within 6%, and the worst is 7% off. Of 23 differences of 20 cm⁻¹ or more between like bands, 23 have the right sign, and their median error is 30%. That passed our marks, which were a median of 2.5%, nine in ten within 6%, four signs in five, and differences to 50%.", "Intensities weren't checked on surfaces. In 21 measured bands of 8 small gases, r²SCAN+rVV10's are a median 18% off, and lie between 0.7 and 1.6 times the measured ones, which are themselves unsure by 10 to 20%.", "On 10 structures, letting one more shell of atoms move moved the bands above 1200 cm⁻¹ by a median of under 0.1% (at most 0.9%), and moved or split the lower ones by a median 0.7% (at most 7.4%). The former's intensities of over 10 km/mol changed by a median of under 1% (at most 87%).", "On 10 structures, a cutoff of 800 eV with finer grids (or on a metal a finer k-mesh and semicore shells) moved the bands above 1200 cm⁻¹ by a median 0.4% (at most 0.9%), and moved or split the lower ones by a median 0.2% (at most 2.1%). The former's intensities of over 10 km/mol changed by a median 3% (at most 25%).", "Wavenumbers are unscaled, and are for this one structure at rest, with its periodic images moving in phase. Overtones, Fermi resonances, line widths, temperature, other conformers and sites, and coupling to groups that are held are all left out."], "after_the_step": {"moving_atoms": "BSiH₃", "modes_given": "9 of 15", "bands": [{"assignment": "antisymmetric B–H stretch of BH₃ on Si", "at": "B112", "modes": 2, "harmonic_per_cm": {"r²SCAN+rVV10": 2439, "rev-vdW-DF2": 2384, "PBEsol": 2409}, "with_anharmonicity_per_cm": 2332, "harmonic_with_D_per_cm": 1814, "normal_intensity_km_per_mol": {"r²SCAN+rVV10": 0.0, "rev-vdW-DF2": 0.0, "PBEsol": 0.0}, "in_plane_intensity_km_per_mol": {"PBEsol": 490}, "bond_Å": {"r²SCAN+rVV10": 1.216, "rev-vdW-DF2": 1.224, "PBEsol": 1.225}, "force_constant_eV_per_Å2": 18.3}, {"assignment": "symmetric B–H stretch of BH₃ on Si", "at": "B112", "modes": 1, "harmonic_per_cm": {"r²SCAN+rVV10": 2378, "rev-vdW-DF2": 2325, "PBEsol": 2333}, "with_anharmonicity_per_cm": 2271, "harmonic_with_D_per_cm": 1695, "normal_intensity_km_per_mol": {"r²SCAN+rVV10": 18, "rev-vdW-DF2": 15, "PBEsol": 12}, "in_plane_intensity_km_per_mol": {"PBEsol": 0.8}, "bond_Å": {"r²SCAN+rVV10": 1.216, "rev-vdW-DF2": 1.224, "PBEsol": 1.225}, "force_constant_eV_per_Å2": 18.3}, {"assignment": "antisymmetric deformation of BH₃ on Si", "at": "B112", "modes": 2, "harmonic_per_cm": {"r²SCAN+rVV10": 1099, "rev-vdW-DF2": 1069, "PBEsol": 1039}, "harmonic_with_D_per_cm": 798, "normal_intensity_km_per_mol": {"r²SCAN+rVV10": 0.0, "rev-vdW-DF2": 0.0, "PBEsol": 0.0}, "in_plane_intensity_km_per_mol": {"PBEsol": 73}}, {"assignment": "umbrella of BH₃ on Si", "at": "B112", "modes": 1, "harmonic_per_cm": {"r²SCAN+rVV10": 957, "rev-vdW-DF2": 935, "PBEsol": 903}, "harmonic_with_D_per_cm": 746, "normal_intensity_km_per_mol": {"r²SCAN+rVV10": 40, "rev-vdW-DF2": 41, "PBEsol": 31}, "in_plane_intensity_km_per_mol": {"PBEsol": 0.2}}, {"assignment": "rock of BH₃ on Si", "at": "B112", "modes": 2, "harmonic_per_cm": {"r²SCAN+rVV10": 589, "rev-vdW-DF2": 581, "PBEsol": 552}, "harmonic_with_D_per_cm": 466, "normal_intensity_km_per_mol": {"r²SCAN+rVV10": 0.0, "rev-vdW-DF2": 0.0, "PBEsol": 0.1}, "in_plane_intensity_km_per_mol": {"PBEsol": 370}}, {"assignment": "Si–B stretch of BH₃ on Si", "at": "B112", "modes": 1, "harmonic_per_cm": {"r²SCAN+rVV10": 542, "rev-vdW-DF2": 530, "PBEsol": 557}, "harmonic_with_D_per_cm": 509, "normal_intensity_km_per_mol": {"r²SCAN+rVV10": 2.5, "rev-vdW-DF2": 2.3, "PBEsol": 4.4}, "in_plane_intensity_km_per_mol": {"PBEsol": 3.8}, "bond_Å": {"r²SCAN+rVV10": 2.016, "rev-vdW-DF2": 2.025, "PBEsol": 2.002}, "force_constant_eV_per_Å2": 7.0}], "agreement": "rev-vdW-DF2's wavenumbers lie a mean 2.2% below r²SCAN+rVV10's, and it agrees on the order of 3 of 3 pairs of bands 20 to 200 cm⁻¹ apart. PBEsol's wavenumbers lie a mean 3.0% below r²SCAN+rVV10's, and it agrees on the order of 2 of 3 pairs of bands 20 to 200 cm⁻¹ apart.", "positions_Å": "Si3 5.55 1.93 16.75; B112 5.54 1.94 18.76; H115 4.95 2.96 19.06; H116 6.72 1.94 19.08; H117 4.95 0.92 19.08"}, "difference_spectrum": {"about": "r²SCAN+rVV10's harmonic spectrum of the moving groups alone, after the step less before, for a field along the normal, with Gaussian lines 20 cm⁻¹ wide at half height. These are its largest peaks above 1020 cm⁻¹ that come from the bands given, each as the km/mol of one line of the same height. A band that only shifts makes a loss beside a gain, though one of the two can be too low or too weak to be listed. Gases aren't included. Nor are any groups that were held, whose intensities can change by as much or more, as an adsorbate screens or turns them.", "peaks": [{"per_cm": 2378, "gain": 18, "mostly": "symmetric B–H stretch of BH₃ on Si"}]}, "notes": ["No bands were calculated before the step, where the reacting site has only bare atoms."], "run_times": ["r²SCAN+rVV10 relaxation in VASP, after a rough warm-up in PBEsol (115 atoms): 1,215 s on 32 vCPUs (Intel Xeon).", "r²SCAN+rVV10 force constants and dipole derivatives by finite differences in VASP, after a rough warm-up in PBEsol, 2 runs (115 atoms): 3,205 to 7,933 s each on 32 vCPUs (Intel Xeon).", "r²SCAN+rVV10 forces in two fields along the normal in VASP, after a rough warm-up in PBEsol (115 atoms): 1,155 s on 32 vCPUs (AMD EPYC).", "rev-vdW-DF2 relaxation in VASP, after a rough warm-up in PBEsol (115 atoms): 1,301 s on 16 vCPUs (AMD EPYC).", "rev-vdW-DF2 force constants and dipole derivatives by finite differences in VASP, after a rough warm-up in PBEsol (115 atoms): 17,000 s on 16 vCPUs (Intel Xeon).", "rev-vdW-DF2 forces in two fields along the normal in VASP, after a rough warm-up in PBEsol (115 atoms): 1,528 s on 16 vCPUs (AMD EPYC).", "PBEsol relaxation in VASP, after a rough warm-up in PBEsol (115 atoms): 814 s on 16 vCPUs (AMD EPYC).", "PBEsol force constants and dipole derivatives by finite differences in VASP, after a rough warm-up in PBEsol (115 atoms): 6,705 s on 16 vCPUs (AMD EPYC).", "PBEsol Born charges by perturbation theory in VASP, after a rough warm-up in PBEsol (115 atoms): 6,182 s on 16 vCPUs (AMD EPYC).", "PBEsol forces in two fields along the normal in VASP, after a rough warm-up in PBEsol (115 atoms): 731 s on 16 vCPUs (AMD EPYC)."]}